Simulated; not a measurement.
{"subject": "Segregation of S in place of Ni to the coincidence interface of NiAl(110) with N-terminated wurtzite AlN(000-1)", "series": ["Guests in place of Ni at the coincidence interface of NiAl(110) with N-terminated wurtzite AlN(000-1), in which the guest changes", "S in place of Ni at the interfaces of NiAl (CsCl type), in which the other material or the faces that meet changes"], "method": "Plane-wave PAW r²SCAN, at a cutoff of 510 eV, with no spin–orbit coupling, zero-point energy or entropy. The periodic cell has 196 sites and one guest for every 0.93 nm² of the interface, 8.1 Å from its images. Its size is fixed, and its second interface, whose atoms are held, is 14.2 Å away across the NiAl. The learned potential PET-MAD proposed forms at the interface from 66 starts. r²SCAN relaxed 7 of those forms, mostly the likeliest to be lowest. The perfect crystal, in a cell of 128 sites, was searched likewise. Throughout, the perfect crystal included, the guest replaces one Ni atom. It may prefer another sort of site, which isn't compared here. A guest beside a vacancy wasn't tried, and a large one may lie lower there. Nor was it tried on the sites of the AlN or inside that, where it may lie lower. Relaxations ran to 0.015 eV/Å, looser than the program's default, on 4 k-points with a Gaussian smearing of 0.25 eV. Each energy is a single point on 26 k-points, at a smearing of 0.15 eV, with a search for lower electronic states, extrapolated to no smearing. In those the program solves a few k-points and interpolates to the rest, which isn't its default, and the search's trials take a coarser mesh. The other cells' meshes are about as dense. The other methods are such single points on r²SCAN's lowest structures, scaled to their own volume of NiAl: PBEsol (480 eV, lengths × 0.9993) and RPBE (480 eV, lengths × 1.0186). Neighbours are an element's atoms up to 1.25 times as far as its nearest. A Bader charge is left out where the program warned that the basins are ill-defined. A segregation energy is a form's energy less that of the guest's lowest form in the perfect crystal, so a negative one means that the interface binds it. Whether the guest would dissolve or precipitate isn't tested.", "known_errors": "In our tests on 6 cases at interfaces, twice the area moved the lowest segregation energy by 0.04 eV on average (8% of the mean size, and at most 0.11 eV), and the change in the work of separation by 0.07 eV on average (8% of the mean size, and at most 0.18 eV). Harder searches on other potentials found a form over 0.05 eV lower, in the bulk or at the interface, in none of 20 random cases, and on the faces in 4 of 20. None of those tests had a compound wire or SiO2. ", "lab_check": "Too few measurements could be compared to pass or fail our segregation energies at interfaces. Against the only one, a loosely measured enthalpy at Al's interface with Al₂O₃, r²SCAN bound the guest too weakly, by 57% of the measured size.", "clean_interface": {"method": "r²SCAN", "surface_cells_of_wire_and_partner": [8, 11], "angle_between_their_shortest_lattice_vectors_deg": 12.4, "wire_strain_percent": 0, "partner_principal_strains_percent": [3.7, -2.7], "wire_thickness_A": 14.2, "partner_thickness_A": 10.3, "wire_atoms_in_a_full_layer": 16, "wire_atoms_added_at_the_interface": -4, "wires_outer_layers": [{"atoms": 12, "spacing_from_the_partners_first_layer_A": 1.84}], "pairs_across_the_interface": {"Al-Al": {"shortest_A": 2.65, "within_2.9_A": {"pairs_per_nm2": 6.5, "mean_A": 2.77}}, "Al-N": {"shortest_A": 1.88, "within_2.3_A": {"pairs_per_nm2": 7.5, "mean_A": 1.94}}, "Ni-Al": {"shortest_A": 2.72, "within_2.94_A": {"pairs_per_nm2": 5.4, "mean_A": 2.83}}, "Ni-N": {"shortest_A": 1.98, "within_2.34_A": {"pairs_per_nm2": 5.4, "mean_A": 2.03}}}, "work_of_separation_J_m2": 3.96, "parted_face": "The faces keep the interface's own arrangement or number of atoms, so they aren't both perfect.", "work_of_adhesion_against_a_perfect_face_J_m2": 3.44, "work_of_parting_one_layer_within_the_wire_J_m2": 3.42, "found_by": "learned potentials' searches over translations and the number of the wire's formula units, with the lowest forms relaxed in r²SCAN. The orientation and termination were chosen, and the interface was kept sharp.", "antisites": "The clean interface already has Ni on a site of the crystal's Al (2.8 Å from the plane). Sites here are named by their atoms in the clean cell. So a guest or vacancy in such an atom's place is really on the other sublattice, and its binding includes that antisite's removal, while the other element in its place restores the crystal's order."}, "in_the_perfect_crystal": [{"form": "in place of Ni", "r²SCAN": {"site_without_the_guest": {"neighbours": "8 Al at a mean 2.48 Å and 6 Ni at a mean 2.86 Å", "Voronoi_volume_A3": 11.7}, "guest_to_neighbours_A": {"Al": [2.55, 2.55, 2.55, 2.55, 2.55, 2.55, 2.55, 2.55], "Ni": [2.95, 2.95, 2.95, 2.95, 2.95, 2.95]}, "guest_Voronoi_volume_A3": 12.8, "largest_move_of_the_host_A": 0.09, "guest_Bader_charge_e": -1.79}}], "at_the_interface": [{"form": "off its site, 1.5 Å from the plane, with one Ni site (the tightest) left empty 1.7 Å away", "such_places_per_nm2": 1.08, "r²SCAN": {"site_without_the_guest": {"neighbours": "1 N at a mean 2.06 Å, 6 Al at a mean 2.52 Å and 3 Ni at a mean 2.63 Å", "Voronoi_volume_A3": 11.6}, "guest_off_that_site_A": 1.7, "guest_to_neighbours_A": {"Ni": [2.12, 2.17, 2.22], "Al": [2.41, 2.68, 2.78, 2.81]}, "guest_Voronoi_volume_A3": 14.1, "largest_move_of_the_host_A": 1.7, "guest_Bader_charge_e": -1.11, "segregation_energy_eV": -3.44}}, {"form": "off its site, 1.6 Å from the plane, with one Ni site left empty 1.8 Å away", "such_places_per_nm2": 1.08, "r²SCAN": {"site_without_the_guest": {"neighbours": "7 Al at a mean 2.44 Å and 5 Ni at a mean 2.84 Å", "Voronoi_volume_A3": 12.5}, "guest_off_that_site_A": 1.77, "guest_to_neighbours_A": {"Ni": [2.24, 2.5], "Al": [2.35, 2.38, 2.56, 2.7], "N": [3.01, 3.03, 3.44]}, "guest_Voronoi_volume_A3": 15.9, "largest_move_of_the_host_A": 0.17, "segregation_energy_eV": -2.79}}, {"form": "off its site, 1.5 Å from the plane, with one Ni site left empty 2.2 Å away", "such_places_per_nm2": 1.08, "r²SCAN": {"site_without_the_guest": {"neighbours": "6 Al at a mean 2.37 Å and 5 Ni at a mean 2.67 Å", "Voronoi_volume_A3": 11.6}, "guest_off_that_site_A": 2.17, "guest_to_neighbours_A": {"Ni": [2.21], "Al": [2.24, 2.39, 2.6, 2.74], "N": [2.9, 3.05, 3.22]}, "guest_Voronoi_volume_A3": 15.8, "largest_move_of_the_host_A": 0.3, "guest_Bader_charge_e": -1.56, "segregation_energy_eV": -2.76}}, {"form": "off its site, 1.5 Å from the plane, with one Ni site left empty 2.5 Å away", "such_places_per_nm2": 1.08, "r²SCAN": {"site_without_the_guest": {"neighbours": "1 N at a mean 1.99 Å, 6 Al at a mean 2.52 Å and 3 Ni at a mean 2.84 Å", "Voronoi_volume_A3": 13.1}, "guest_off_that_site_A": 2.52, "guest_to_neighbours_A": {"Ni": [2.19, 2.22], "Al": [2.31, 2.54, 2.65, 2.71, 2.74], "N": [2.85, 2.93, 3.35]}, "guest_Voronoi_volume_A3": 15.4, "largest_move_of_the_host_A": 0.63, "guest_Bader_charge_e": -1.36, "segregation_energy_eV": -2.63}}, {"form": "off its site, 1.6 Å from the plane, with one Ni site left empty 1.6 Å away", "such_places_per_nm2": 1.08, "r²SCAN": {"site_without_the_guest": {"neighbours": "7 Al at a mean 2.53 Å and 7 Ni at a mean 2.77 Å", "Voronoi_volume_A3": 12.0}, "guest_off_that_site_A": 1.63, "guest_to_neighbours_A": {"Ni": [2.24, 2.24, 2.33, 2.49], "Al": [2.4, 2.46]}, "guest_Voronoi_volume_A3": 14.7, "largest_move_of_the_host_A": 1.55, "guest_Bader_charge_e": -1.15, "segregation_energy_eV": -2.63}}, {"form": "in place of Ni, 1.0 Å from the plane", "such_places_per_nm2": 1.08, "r²SCAN": {"site_without_the_guest": {"neighbours": "1 N at a mean 2.14 Å, 7 Al at a mean 2.53 Å and 3 Ni at a mean 2.78 Å", "Voronoi_volume_A3": 12.1}, "guest_off_that_site_A": 0.55, "guest_to_neighbours_A": {"Al": [2.26, 2.32, 2.34, 2.4], "Ni": [2.36, 2.67], "N": [2.85, 2.99, 3.53]}, "guest_Voronoi_volume_A3": 13.6, "largest_move_of_the_host_A": 0.43, "guest_Bader_charge_e": -1.79, "segregation_energy_eV": -2.29}}, {"form": "in place of Ni, 1.1 Å from the plane (the roomiest site)", "such_places_per_nm2": 1.08, "r²SCAN": {"site_without_the_guest": {"neighbours": "1 N at a mean 1.98 Å, 6 Al at a mean 2.64 Å and 3 Ni at a mean 2.83 Å", "Voronoi_volume_A3": 13.5}, "guest_off_that_site_A": 0.8, "guest_to_neighbours_A": {"Al": [2.28, 2.38, 2.4, 2.68], "Ni": [2.29], "N": [2.62, 3.05]}, "guest_Voronoi_volume_A3": 15.7, "largest_move_of_the_host_A": 0.39, "guest_Bader_charge_e": -1.52, "segregation_energy_eV": -1.78}}], "lowest_form": {"segregation_energy_eV": {"r²SCAN": -3.44, "PBEsol": -3.04, "RPBE": -2.96}, "agreement": "The methods agree on the sign. In r²SCAN, PBEsol and RPBE the interface binds the guest. They span 0.48 eV, or 14% of the largest."}, "cohesion": {"method": "The cell is parted between its two materials by 13 Å of vacuum, with a dipole correction, and relaxed. The change in the work of separation is the guest's energy on the faces less that in its lowest form at the interface (Rice and Wang's measure), so a positive one strengthens it and a negative one embrittles it. This is ideal brittle parting, with no plasticity, and it matters only as far as the guest gathers there. r²SCAN relaxed 4 of the potential's forms on the faces. The two materials stay joined at the cell's second interface.", "lab_check": "This sort missed its lab check, of the sign of a guest's effect on adhesion. With the guest in the lowest form that counted on either face, r²SCAN (in some cases r²SCAN+rVV10) had the right sign in 12 of 13 cases where it lowers a measured adhesion, and in 6 of 11 where it raises one (3 of 11 before we found values on oxides' faces unsound, and stopped counting them). With the guest kept on the wire's face those were 9 of 13 and 9 of 11. Most of the measurements are loose, and a bare face can be far more reactive than a real one.", "doubts": ["Some of these results are doubtful; see the notes after them."], "with_the_guest_on_the_face_of_the_wire": {"form": "1.3 Å beyond the outermost plane of the face of NiAl, with one Ni site left empty 2.0 Å away", "r²SCAN": {"site_without_the_guest": {"neighbours": "6 Al at a mean 2.49 Å and 3 Ni at a mean 2.77 Å"}, "guest_off_that_site_A": 1.99, "guest_to_neighbours_A": {"Ni": [2.24], "Al": [2.35, 2.36]}, "largest_move_of_the_host_A": 0.45, "guest_Bader_charge_e": -1.32, "change_in_work_function_eV": 0.11, "segregation_energy_eV": -4.21}, "change_in_work_of_separation_eV_per_guest": {"r²SCAN": -0.76, "PBEsol": -0.61, "RPBE": -0.72}, "at_this_coverage": {"r²SCAN": {"J_m2": -0.13, "percent_of_the_clean_work": -3.3}}, "agreement": "The methods agree on the sign. In r²SCAN, PBEsol and RPBE it lowers the work of this parting, which may not be the easiest. They span 0.15 eV, or 20% of the largest."}, "with_the_guest_on_the_face_of_the_other_material": "No form there counted, so there's no value, though that parting may be the easier one.", "notes_on_the_results": {"doubts": ["In r²SCAN, PBEsol and RPBE, on the faces, the cell without the guest is magnetic, and the guest can change its moments.", "The clean NiAl parts more easily within itself, so this isn't where the joint would break, and its own atoms may also gain by staying on the other face."]}}, "structure": {"about": "The lowest form at the interface, relaxed in r²SCAN, in Å, from the guest outwards. The interface is normal to z.", "cell": [[0.0, 8.099, 0.0], [-11.454, 0.0, 0.0], [0.233, -0.344, 24.457]], "atoms": "S 0.00 0.00 0.00; Ni 0.00 1.36 -1.63; Ni -1.42 -0.82 -1.41; Ni 1.33 -0.81 -1.59; Al 2.29 -0.53 0.55; Al 0.12 2.64 0.44; Al -2.62 -0.59 0.72; Al 0.09 0.38 2.78; N -1.75 -0.09 2.39; N 1.66 -0.79 2.33; Al -0.01 -2.82 -1.42; N 0.41 2.21 2.30; Al 2.64 1.37 -1.46; Al -2.86 1.27 -1.36; Ni -1.20 -3.15 0.58; Al -0.07 -0.70 -3.50; Ni -1.47 3.30 -1.34; N -0.58 -2.95 2.43; Ni 1.45 3.44 -1.36; Al 1.19 -2.54 2.86; Ni -1.57 1.28 -3.48; Ni 1.47 1.25 -3.57; Al -1.95 -1.83 3.06; Al 2.83 -2.69 -1.46; Al -2.82 -2.79 -1.35; Ni 3.98 1.35 0.51; Ni 4.01 -0.64 -1.28; Al -2.86 3.18 0.64; Al -3.02 1.18 3.03; Al 2.19 2.58 2.99; Al 3.34 -0.30 3.05; Al -2.92 -0.77 -3.38; Ni -4.29 -0.76 -1.27; Al 2.84 -0.78 -3.48; N 3.60 1.45 2.49; Ni 1.36 -2.79 -3.44; Al 2.82 3.64 0.55; Al -0.93 3.41 3.01; Ni -1.47 -2.78 -3.42; Ni -4.51 1.06 0.56; Al -0.03 3.22 -3.38; N -2.68 2.94 2.51; N 0.12 0.41 4.76; Ni -4.11 -2.58 0.58; N -3.71 -2.23 2.51; N 2.60 -3.78 2.30; Al 5.30 -0.86 0.67; N -4.74 0.72 2.53; N 4.72 -1.46 2.42; Al -2.92 3.29 -3.37; Al 2.84 3.31 -3.43; Ni 4.23 3.35 -1.32; N 1.18 -2.53 4.80; Ni 4.25 1.26 -3.39; Ni -4.33 3.30 -1.26; N -1.95 -1.80 4.94; Al -0.05 1.23 -5.48; Ni -4.36 1.24 -3.35; Al 1.49 -0.78 5.41; Al -1.61 -0.03 5.45; Ni -1.50 -0.81 -5.45; Ni 1.41 -0.82 -5.48; Al 0.45 2.15 5.45; N -2.99 1.16 4.93; Al 5.60 1.26 -1.36; N 3.26 -0.32 4.92; N 2.19 2.62 4.88; Al -5.02 -1.03 3.11; N -0.91 3.36 4.90; Al -0.04 -2.83 -5.44; Ni -4.34 -2.77 -3.34; Al 4.31 -3.23 2.95; Ni 4.32 -2.80 -3.38; Al -0.55 -2.98 5.46; Al -2.91 1.22 -5.44; Al 2.85 1.21 -5.48; Al 5.33 1.88 3.04; Al 5.68 -2.74 -1.30; Al -4.06 -3.97 3.06; Ni 1.40 3.27 -5.43; Ni -1.48 3.27 -5.42; Al 5.68 -0.77 -3.33; Al 5.71 3.31 0.63; Al 3.58 1.45 5.48; Al 2.87 -2.83 -5.43; Al -2.66 2.92 5.49; Al -2.92 -2.83 -5.42; Ni 4.31 -0.81 -5.44; Ni -4.34 -0.80 -5.42; Al -3.69 -2.24 5.52; Al 2.53 -3.71 5.44; N 5.66 3.65 2.48; N -5.07 -1.05 4.97; N 4.28 -3.25 4.87; Al -4.74 0.72 5.51; Al 4.63 -1.51 5.50; Al -5.75 3.28 -3.36; N 5.33 1.90 4.94; N 1.48 -0.74 7.33; Al -0.02 -0.86 -7.46; N -1.63 0.00 7.36; N -4.05 -3.99 4.95; Ni 4.30 3.23 -5.43; Ni -4.33 3.24 -5.43; N 0.45 2.20 7.35; Ni 1.42 1.16 -7.50; Ni -1.46 1.16 -7.50; Al 0.11 0.44 7.92; N -0.58 -2.94 7.37; Al -5.75 1.21 -5.41; Al 2.86 -0.86 -7.46; Al -2.90 -0.85 -7.45; Al -0.02 3.19 -7.44; Ni 1.43 -2.88 -7.43; Ni -1.48 -2.88 -7.45; N 3.56 1.48 7.38; Al -5.74 -2.84 -5.42; N -2.67 2.96 7.39; Al -1.96 -1.75 7.98; Al 1.15 -2.48 7.97; Al 3.22 -0.28 7.92; N -3.71 -2.19 7.41; Al 2.85 3.20 -7.43; Al -3.02 1.19 7.95; N 2.51 -3.68 7.35; Al -2.89 3.20 -7.45; Ni 4.28 1.18 -7.44; Al 2.20 2.67 7.96; Al 5.65 3.66 5.48; Ni -4.32 1.17 -7.44; Al -0.91 3.40 7.94; N 4.61 -1.47 7.38; N -4.77 0.75 7.40; Ni 4.30 -2.88 -7.48; Ni -4.33 -2.87 -7.49; Al -5.75 -0.85 -7.45; Al -5.10 -1.00 7.97; Al 4.25 -3.22 7.92; Al 0.01 1.11 -9.53; Ni -1.45 -0.91 -9.45; Ni 1.44 -0.93 -9.47; Al -4.07 -3.95 7.93; Al 5.31 1.93 7.97; N 0.09 0.43 9.80; Al 0.01 -2.93 -9.47; Al -5.74 3.20 -7.44; Al -2.88 1.13 -9.50; N 5.64 3.69 7.37; Al 2.84 1.11 -9.52; Ni 1.46 3.15 -9.43; Ni -1.43 3.15 -9.45; N 1.14 -2.48 9.88; N -1.98 -1.75 9.91; N 3.23 -0.31 9.83; Al -2.90 -2.92 -9.51; Al 2.89 -2.93 -9.52; N -3.04 1.19 9.85; Ni -4.33 -0.88 -9.44; Ni 4.30 -0.88 -9.47; N 2.21 2.65 9.87; N -0.91 3.39 9.85; Al 1.48 -0.71 10.45; Al -1.65 0.03 10.50; Al 0.46 2.15 10.42; Ni 4.28 3.14 -9.42; Ni -4.33 3.16 -9.45; Al -0.59 -2.97 10.55; Al -2.69 2.96 10.35; Al -5.75 1.13 -9.48; N 4.24 -3.23 9.80; N -5.12 -1.02 9.88; Al 3.57 1.42 10.51; Al -3.74 -2.23 10.47; N -4.08 -3.96 9.82; N 5.30 1.94 9.87; Al 2.52 -3.68 10.52; Al 4.59 -1.50 10.42; Al -0.02 -0.95 -11.46; Al -5.75 -2.92 -9.56; Al -4.78 0.74 10.54; Ni -1.45 1.09 -11.54; Ni 1.42 1.05 -11.67; Al 0.02 3.12 -11.41; Al -2.86 -0.92 -11.48; Al 2.87 -0.94 -11.49; Ni -1.40 -2.95 -11.46; Ni 1.49 -2.98 -11.49; Al -2.86 3.12 -11.39; Al 2.87 3.12 -11.45; Ni -4.35 1.11 -11.47; Ni 4.26 1.10 -11.52; Al 5.62 3.72 10.42; Ni -4.29 -2.93 -11.63; Ni 4.33 -2.94 -11.75; Al -5.70 -0.91 -11.51; Al -5.74 3.11 -11.44"}, "run_times": ["relaxations with the learned potential PET-MAD, which propose the guest's sites, 3 runs (128 to 196 atoms): 87 to 518 s each on 16 vCPUs (AMD EPYC, Intel Xeon).", "r²SCAN relaxation, 16 runs (128 to 196 atoms): 128 to 958 s each on 8 vCPUs (AMD EPYC, Intel Xeon).", "r²SCAN single point, with a search for lower electronic states, in the DFT code, 2 runs (128 atoms): 36 to 38 s each on one H200.", "PBEsol stresses of the perfect crystal, for its lattice, in the DFT code (2 atoms): 5 s on 16 vCPUs (AMD EPYC).", "PBEsol single point, with a search for lower electronic states, in the DFT code, 2 runs (128 to 196 atoms): 71 to 361 s each on 16 vCPUs (AMD EPYC, Intel Xeon).", "PBEsol single point, with a search for lower electronic states, in the DFT code (128 atoms): 19 s on one H200.", "RPBE stresses of the perfect crystal, for its lattice, in the DFT code (2 atoms): 7 s on 16 vCPUs (AMD EPYC).", "RPBE single point, with a search for lower electronic states, in the DFT code, 2 runs (128 to 196 atoms): 89 to 961 s each on 16 vCPUs (AMD EPYC, Intel Xeon).", "RPBE single point, with a search for lower electronic states, in the DFT code, 5 runs (128 to 196 atoms): 23 to 103 s each on one H100.", "r²SCAN single point, with a search for lower electronic states, in the DFT code, 5 runs (196 atoms): 52 to 179 s each on one H100.", "r²SCAN single point, with a search for lower electronic states, in the DFT code, 7 runs (196 atoms): 683 to 1,302 s each on 16 vCPUs (AMD EPYC, Intel Xeon).", "PBEsol single point, with a search for lower electronic states, in the DFT code, 4 runs (196 atoms): 24 to 91 s each on one H100.", "r²SCAN relaxation (196 atoms): 31 s on one H100.", "r²SCAN relaxation, 5 runs (196 atoms): 1,202 to 2,774 s each on 16 vCPUs (AMD EPYC 9755, Intel Xeon)."]}